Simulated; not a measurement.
{"formula": "Y3Ag4Zn2", "space_group": "C2/m", "property": "relaxed structure and formation energy", "method": {"name": "r²SCAN", "program": "dft", "known_error": "On alloys and other crystals with few anions or none in our tests, it missed measured formation enthalpies by 0.05 eV per atom and volumes by 1.5% on average. Its competing phases and elements may have used any of our builds. Put on one zero, their energies agreed within 0.13 meV per atom in nine of ten, but about one magnetic run in fifty ended in another state."}, "notes": ["A learned potential took the relaxation's first steps, and DFT finished it. No distortion of lower symmetry was looked for, except any that an order of spins or orbitals brings, so the crystal may be unstable against one.", "The hull is built from a list of measured and predicted phases of these elements, in the same method. Most of those were relaxed by a learned potential and then loosely by DFT, which in a few left the potential's cell as it was.", "In our tests the cohesive energies of 22 transition metals missed by 0.4 eV per atom on average, and a compound carries its elements' errors in proportion.", "The states at the Fermi level are averaged over about 0.1 eV.", "A label such as Y1 counts that element's sites, in the structure's order.", "The formation energy is relative to hcp Y (ferromagnetic in r²SCAN, unlike the real metal; the moments lower that metal by about 40 meV per Y atom), fcc Ag and hcp Zn."], "structure": {"cell": {"a": 10.479, "b": 4.634, "c": 8.726, "beta": 115.66}, "sites": [["Y", "2a", 0, 0, 0], ["Y", "4i", 0.3439, 0, 0.3229], ["Ag", "4i", 0.0737, 0, 0.3984], ["Ag", "4i", 0.2784, 0, 0.9342], ["Zn", "4i", 0.3673, 0, 0.6974]], "relaxed_in": "r²SCAN", "before_relaxation": {"source": "a calculated one from the Alexandria database", "space_group": "C2/m", "cell": {"a": 10.683, "b": 4.649, "c": 8.85, "beta": 117.94}, "sites": [["Y", "2a", 0, 0, 0], ["Y", "4i", 0.3328, 0, 0.3365], ["Ag", "4i", 0.0551, 0, 0.3835], ["Ag", "4i", 0.2817, 0, 0.9379], ["Zn", "4i", 0.3918, 0, 0.722]]}}, "values": {"formation_energy_eV_per_atom": -0.317, "energy_above_hull_meV_per_atom": 44, "cohesive_energy_eV_per_atom": 3.29, "band_gap_eV": 0.0, "states_at_fermi_level_per_eV_per_atom": 0.64, "unenhanced_sommerfeld_coefficient_mJ_per_K2_per_mol_of_atoms": 1.51, "density_g_per_cm3": 7.21, "volume_Å3_per_atom": 21.22, "magnetic_order": "none", "dimensions_of_bonding": 3, "is_polar": false, "nearest_neighbours_Å": {"Ag–Zn": 2.61, "Y–Ag": 3.09}, "neighbours": {"Y1": "8 Ag (4 at 3.15, 2 at 3.21 and 2 at 3.22 Å), 4 Zn at 3.33 Å and 2 Y at 3.48 Å", "Y2": "8 Ag at 3.09 to 3.20 Å, 4 Zn (1 at 3.11, 2 at 3.16 and 1 at 3.17 Å) and 2 Y at 3.39 and 3.48 Å", "Ag1": "3 Zn (2 at 2.63 and 1 at 3.05 Å), 1 Ag at 2.81 Å and 6 Y at 3.17 to 3.22 Å", "Ag2": "1 Zn at 2.61 Å, 2 Ag at 2.76 Å and 6 Y at 3.09 to 3.21 Å", "Zn": "4 Ag (1 at 2.61, 2 at 2.63 and 1 at 3.05 Å) and 6 Y at 3.11 to 3.33 Å"}, "shortest_distances_of_other_pairs_Å": {"Zn–Zn": 3.99}, "lowest_mixture_of_other_formulas": [{"formula": "YAg2", "space_group": "I4/mmm", "share_of_atoms": 0.667, "formation_energy_eV_per_atom": -0.315, "structure_is_from": "the Materials Project"}, {"formula": "YZn2", "space_group": "Imma", "share_of_atoms": 0.333, "formation_energy_eV_per_atom": -0.453, "structure_is_by_analogy": true}], "energy_above_that_mixture_meV_per_atom": 44}, "notes_on_the_results": {"notes": ["Another structure of this formula, one built by analogy with a form of Y₃Au₄Zn₂, in space group Amm2, lies 10 meV per atom above the crystal.", "No lower state came from starting with parallel or opposed spins."]}, "run_times": {"relaxation_and_ground_state": ["The learned potential PET-MAD, first guess at the structure, which DFT may not use (9 atoms): 12 s on 4 vCPUs (AMD EPYC).", "r²SCAN single point, 3 runs (9 atoms): from 18 s (192 k-points, light settings) to 26 s (60 k-points, spin-polarised) on 4 vCPUs (Intel Xeon), summing to 67 s.", "r²SCAN single point, 9 runs: from 6 s (9 atoms, 192 k-points, spin-polarised, light settings) to 22 s (18 atoms, 96 k-points, spin-polarised, light settings) on 16 vCPUs, summing to 2.1 min.", "r²SCAN relaxation (9 atoms, 240 k-points, 7 steps): 13 s on 16 vCPUs (AMD EPYC).", "r²SCAN single point with band energies (9 atoms, 240 k-points, bands at 339 k-points): 13 s on 16 vCPUs (AMD EPYC).", "Together these used 46 vCPU-minutes."]}}